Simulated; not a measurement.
{"material": "amorphous SiO₂/largely crystalline HfO₂ with an oxide layer of 50% Al and 50% Hg", "family": "dipole layers between amorphous silica and largely crystalline hafnia", "design": {"dopant": "Hg", "codopant": "Al", "share": 50}, "added_cations_1e14_per_cm2": {"Al": 3.63, "Hg": 3.63}, "method": "Learned potentials made this structure. NEP89 quenched the two films, and PET-MAD relaxed them, and then, with every mass set to 25 u, melted the middle of the stack at 5000 K, held it at 3200 K for 4.5 ps, cooled it to 1400 K in 9 ps and then to 100 K, and relaxed it. r²SCAN at 500 eV (PAW, Γ point, dipole correction) then relaxed it for up to 12 steps, towards 0.12 eV/Å. Atoms tagged 0 stayed where the potentials put them, and those tagged 2 moved as one body. The undoped stacks' and crystalline oxides' values were calculated beforehand in the DFT code, with the same PAW files. A threshold shift is the vacuum step of a blank, which is the same stack with a layer of HfO₂, less this stack's.", "check_against_measurements": "This method missed its check: for six elements, differences between mean shifts were 0.32 V off, where 0.25 was allowed and predicting no change gives 0.44. That supports a large change's direction, and not its size. The other quantities are unchecked. Measured with Al alone, in other stacks: +40 mV for each 10¹⁴/cm² (Suarez-Segovia et al., IEEE Electron Device Letters), and +0.12 V for 0.56 nm of its oxide (Zheng et al., IEEE Transactions on Electron Devices, 2022). No measured shift was compared for Hg.", "limits": "There is no silicon channel, gate metal or fixed charge, and the layer was put at the interface by hand. The potentials have no explicit long-range electrostatics. PET-MAD's energies favour large dipoles more than r²SCAN's do, so it probably exaggerates differences between layers. The slab's free faces can set its gap. The melt's height is fixed by an assumed volume for each oxide, which the added thickness mostly repeats.", "note": "This is one small glass. Its step scatters from glass to glass by 0.6 to 1.2 V, depending on the layer, so only the mean of many is a prediction. A state's shares are as the DFT code divides it among the atoms, and another division would give other shares.", "zero_of_the_shifts": "The blank only adds HfO₂ to HfO₂, which should shift nothing, yet its vacuum step lies 0.26 ± 0.05 V from that of the stack with no layer, for an unknown cause. So the zero of these shifts is unsure by about that much, and those from the blank were mostly more negative than the measured ones.", "threshold_shift_of_all_cells_V": {"mean": -0.323, "standard_error": 0.075, "cells": 103, "mean_from_the_stack_with_no_layer": -0.052}, "left_out_of_the_mean_because": "the gap was under 0.2 eV", "r2SCAN": {"vacuum_step_hafnia_less_silica_eV": -1.751, "slab_gap_eV": 0.039, "highest_filled_state_shares": {"Si": 0.01, "O": 0.89, "Hf": 0.02, "Hg": 0.08, "Al": 0.0}, "lowest_empty_state_shares": {"Si": 0.01, "O": 0.95, "Hf": 0.02, "Hg": 0.0, "Al": 0.01}, "threshold_shift_V": -0.081, "largest_force_left_eV_per_angstrom": 0.06, "dopants": {"Al": {"effective_coordination_number": 4.16, "oxygen_bond_angstrom": 1.792, "share_of_its_oxygens_on_Si": 0.6, "share_of_its_oxygens_on_Hf": 0.67}, "Hg": {"effective_coordination_number": 1.85, "oxygen_bond_angstrom": 2.163, "share_of_its_oxygens_on_Si": 0.89, "share_of_its_oxygens_on_Hf": 0.11}}, "Si_O_Si_bridges": 38, "oxygens_on_one_Si": 21, "O_O_bonds": 0}, "structure_from_the_learned_potentials": {"cell_angstrom": [10.5, 10.5, 29.0], "elements": "Si O O O O Si O Si O O O O O O O O Si O O O O Si Si O Si Si Si Si O O O O O O O O O Si O O O Si Si O O O Si O Si Si Si Si O O Si O O O O O O O Si Si O O Si Si O Si O O Hf O O O Hf O O Hf O Hf Hf Hf O O O Hf Hf Hf O O O O O O O O O O O Hf O Hf Hf O O O Hf Hf O Hf O Hf O O O O O Hf Hf O O O O O Hf O O O O Hf Hf O Hf O O O O O O O Hf Hf Hg O O Al Al O O O Al O O Hg O O Al Hg O Hg", "tags": "111110011001101000000000011101110111111111001001100110110110101100000001212111111121211212121212122122221121111111212222212221112212211122221222111111111111111111", "positions_angstrom": [[3.899, 4.186, 16.795], [5.815, 3.651, 11.031], [7.718, 9.714, 13.005], [0.616, 5.336, 15.292], [3.151, 2.724, 16.61], [8.188, 0.898, 6.953], [1.486, 5.811, 5.304], [2.693, 0.503, 11.301], [10.439, 5.876, 12.588], [5.612, 6.841, 7.3], [10.018, 4.666, 8.563], [8.302, 3.286, 10.002], [0.464, 3.455, 10.824], [2.063, 1.444, 7.924], [8.69, 8.987, 10.656], [3.98, 1.221, 5.975], [5.26, 0.381, 6.546], [0.76, 6.857, 7.619], [5.217, 0.581, 8.147], [10.128, 4.132, 6.057], [8.543, 2.496, 7.28], [6.962, 6.324, 8.099], [1.515, 7.2, 6.213], [6.756, 0.891, 6.141], [4.861, 9.972, 9.255], [1.446, 3.328, 12.126], [9.681, 2.51, 10.456], [7.594, 10.417, 14.461], [9.312, 0.175, 5.979], [7.206, 4.11, 18.383], [7.949, 4.925, 11.943], [8.142, 3.457, 16.1], [3.102, 7.544, 6.427], [10.325, 8.991, 12.843], [4.095, 0.174, 10.494], [2.496, 2.076, 11.712], [6.247, 9.394, 9.892], [7.778, 8.569, 16.814], [1.571, 0.063, 10.202], [10.218, 1.615, 9.196], [6.752, 5.498, 9.509], [6.823, 3.28, 16.954], [1.259, 4.335, 6.017], [4.125, 8.691, 8.562], [1.589, 5.786, 9.855], [7.865, 5.227, 7.234], [2.407, 1.551, 6.294], [8.794, 5.041, 14.436], [8.901, 5.762, 12.967], [0.943, 5.465, 8.44], [9.067, 4.085, 7.312], [7.774, 9.148, 9.323], [5.494, 3.989, 16.325], [0.387, 9.993, 7.843], [8.845, 8.729, 12.297], [6.065, 0.015, 14.874], [1.448, 0.438, 5.598], [9.343, 1.531, 11.69], [2.682, 10.035, 12.572], [7.754, 7.709, 8.532], [2.303, 4.632, 12.638], [8.077, 10.421, 8.298], [7.21, 4.347, 10.628], [9.561, 4.301, 15.747], [0.643, 8.482, 5.66], [5.111, 9.277, 6.222], [0.287, 9.986, 6.22], [4.492, 8.036, 7.105], [2.027, 2.975, 5.56], [0.948, 0.635, 8.844], [1.867, 4.512, 7.52], [4.191, 4.404, 18.447], [8.402, 9.706, 22.158], [8.64, 6.153, 20.043], [4.522, 9.699, 23.644], [5.826, 2.14, 19.619], [7.125, 0.576, 18.85], [3.733, 8.181, 17.85], [5.683, 9.936, 19.758], [1.513, 9.267, 14.035], [8.272, 7.273, 12.778], [2.167, 9.433, 17.469], [0.568, 0.945, 23.254], [10.105, 0.586, 16.057], [7.287, 0.957, 21.874], [0.525, 5.682, 19.565], [0.67, 9.338, 16.033], [5.819, 0.952, 23.268], [5.714, 4.5, 19.711], [3.16, 6.19, 22.163], [3.224, 9.652, 20.103], [1.713, 9.692, 23.682], [5.826, 6.42, 19.592], [4.522, 6.194, 23.645], [3.186, 6.212, 20.126], [1.714, 6.19, 23.682], [2.038, 7.345, 13.8], [6.967, 6.206, 23.696], [1.717, 2.691, 23.681], [0.518, 0.621, 14.252], [4.572, 4.45, 21.68], [0.57, 7.943, 23.259], [4.568, 0.947, 21.682], [0.569, 4.442, 23.258], [10.178, 0.913, 19.431], [0.024, 2.875, 16.047], [4.525, 2.702, 23.637], [3.069, 2.693, 20.095], [4.483, 0.883, 15.802], [10.183, 7.682, 19.266], [0.592, 9.555, 19.199], [4.177, 0.968, 19.61], [3.748, 0.43, 17.763], [9.361, 4.413, 19.284], [9.815, 0.957, 21.671], [1.094, 0.966, 17.503], [9.819, 7.951, 21.675], [4.572, 7.942, 21.686], [9.772, 9.706, 23.629], [5.819, 4.452, 23.27], [8.405, 6.206, 22.163], [1.116, 7.422, 17.766], [7.29, 7.954, 21.878], [6.968, 2.703, 23.69], [6.965, 9.703, 23.687], [8.56, 10.103, 20.015], [2.234, 4.574, 19.544], [8.481, 9.609, 15.658], [2.041, 0.942, 21.866], [9.773, 6.2, 23.636], [8.688, 2.6, 20.058], [8.403, 2.706, 22.159], [3.158, 9.693, 22.165], [3.551, 5.569, 15.985], [4.696, 8.13, 19.539], [6.358, 1.719, 17.102], [9.817, 4.454, 21.674], [2.046, 7.941, 21.873], [7.29, 4.459, 21.879], [2.042, 4.442, 21.868], [8.977, 0.917, 17.84], [9.775, 2.702, 23.631], [5.821, 7.95, 23.272], [3.158, 2.694, 22.16], [2.93, 6.556, 11.158], [4.306, 2.096, 14.311], [8.571, 1.244, 14.463], [0.904, 5.89, 16.946], [1.378, 2.762, 17.244], [0.55, 2.981, 19.008], [9.743, 5.091, 17.273], [0.442, 3.031, 13.34], [9.917, 1.628, 13.313], [1.903, 4.544, 17.542], [7.055, 7.468, 15.898], [5.142, 2.887, 12.732], [6.771, 9.512, 17.618], [3.071, 9.931, 15.506], [1.287, 5.761, 13.68], [4.874, 8.05, 12.066], [8.917, 8.003, 17.809], [5.229, 6.704, 15.989]]}, "structure_after_r2SCAN": {"cell_angstrom": [10.5, 10.5, 29.0], "elements": "Si O O O O Si O Si O O O O O O O O Si O O O O Si Si O Si Si Si Si O O O O O O O O O Si O O O Si Si O O O Si O Si Si Si Si O O Si O O O O O O O Si Si O O Si Si O Si O O Hf O O O Hf O O Hf O Hf Hf Hf O O O Hf Hf Hf O O O O O O O O O O O Hf O Hf Hf O O O Hf Hf O Hf O Hf O O O O O Hf Hf O O O O O Hf O O O O Hf Hf O Hf O O O O O O O Hf Hf Hg O O Al Al O O O Al O O Hg O O Al Hg O Hg", "tags": "111110011001101000000000011101110111111111001001100110110110101100000001212111111121211212121212122122221121111111212222212221112212211122221222111111111111111111", "positions_angstrom": [[3.57, 4.201, 16.503], [5.67, 3.506, 10.805], [7.51, 9.698, 12.836], [0.249, 5.292, 15.077], [2.786, 2.76, 16.339], [8.188, 0.898, 6.953], [1.486, 5.811, 5.304], [2.646, 0.466, 11.256], [10.164, 5.894, 12.45], [5.612, 6.841, 7.3], [10.018, 4.666, 8.563], [8.21, 3.263, 9.863], [0.294, 3.452, 10.822], [2.063, 1.444, 7.924], [8.695, 8.994, 10.586], [3.98, 1.221, 5.975], [5.26, 0.381, 6.546], [0.76, 6.857, 7.619], [5.217, 0.581, 8.147], [10.128, 4.132, 6.057], [8.543, 2.496, 7.28], [6.962, 6.324, 8.099], [1.515, 7.2, 6.213], [6.756, 0.891, 6.141], [4.861, 9.972, 9.255], [1.344, 3.271, 12.057], [9.568, 2.48, 10.348], [7.317, 10.429, 14.257], [9.312, 0.175, 5.979], [6.816, 4.162, 18.116], [7.689, 4.831, 11.842], [7.789, 3.425, 15.86], [3.102, 7.544, 6.427], [10.068, 8.889, 12.895], [4.056, 0.184, 10.472], [2.404, 2.063, 11.619], [6.242, 9.384, 9.882], [7.343, 8.613, 16.578], [1.51, 0.015, 10.192], [10.215, 1.629, 9.137], [6.655, 5.486, 9.475], [6.457, 3.32, 16.698], [1.259, 4.335, 6.017], [4.125, 8.691, 8.562], [1.614, 5.761, 9.865], [7.865, 5.227, 7.234], [2.407, 1.551, 6.294], [8.438, 5.074, 14.271], [8.636, 5.729, 12.803], [0.943, 5.465, 8.44], [9.067, 4.085, 7.312], [7.747, 9.159, 9.279], [5.154, 4.028, 16.026], [0.387, 9.993, 7.843], [8.652, 8.717, 12.189], [5.789, 0.085, 14.635], [1.448, 0.438, 5.598], [9.149, 1.478, 11.536], [2.528, 10.024, 12.527], [7.754, 7.709, 8.532], [2.087, 4.607, 12.588], [8.077, 10.421, 8.298], [7.063, 4.237, 10.476], [9.206, 4.284, 15.535], [0.643, 8.482, 5.66], [5.111, 9.277, 6.222], [0.287, 9.986, 6.22], [4.492, 8.036, 7.105], [2.027, 2.975, 5.56], [0.948, 0.635, 8.844], [1.867, 4.512, 7.52], [3.813, 4.433, 18.153], [7.958, 9.741, 21.858], [8.218, 6.182, 19.748], [4.077, 9.734, 23.344], [5.422, 2.236, 19.376], [6.754, 0.657, 18.664], [3.376, 8.163, 17.596], [5.284, 10.0, 19.5], [1.368, 9.222, 13.932], [7.92, 7.234, 12.516], [1.873, 9.481, 17.404], [0.123, 0.98, 22.955], [9.752, 0.609, 15.928], [6.843, 0.992, 21.574], [0.098, 5.787, 19.274], [0.383, 9.352, 15.921], [5.375, 0.987, 22.968], [5.302, 4.526, 19.458], [2.715, 6.225, 21.864], [2.784, 9.705, 19.734], [1.268, 9.727, 23.382], [5.454, 6.456, 19.324], [4.077, 6.229, 23.345], [2.79, 6.252, 19.82], [1.27, 6.225, 23.382], [1.79, 7.318, 13.81], [6.523, 6.241, 23.396], [1.273, 2.726, 23.381], [0.307, 0.596, 14.137], [4.128, 4.485, 21.38], [0.126, 7.978, 22.959], [4.124, 0.982, 21.383], [0.125, 4.478, 22.958], [9.811, 0.952, 19.22], [-0.345, 2.853, 15.84], [4.08, 2.737, 23.337], [2.64, 2.735, 19.784], [4.214, 0.906, 15.607], [9.69, 7.737, 19.063], [0.178, 9.575, 18.974], [3.788, 1.056, 19.343], [3.416, 0.487, 17.509], [8.925, 4.409, 19.01], [9.37, 0.992, 21.371], [0.748, 1.024, 17.358], [9.375, 7.986, 21.375], [4.128, 7.977, 21.386], [9.328, 9.741, 23.329], [5.374, 4.487, 22.97], [7.961, 6.241, 21.863], [0.648, 7.467, 17.502], [6.846, 7.989, 21.578], [6.523, 2.739, 23.39], [6.52, 9.739, 23.387], [8.167, 10.093, 19.736], [1.832, 4.627, 19.277], [8.157, 9.625, 15.477], [1.597, 0.978, 21.567], [9.329, 6.236, 23.336], [8.222, 2.571, 19.736], [7.959, 2.742, 21.859], [2.714, 9.728, 21.865], [3.148, 5.558, 15.701], [4.347, 8.151, 19.286], [5.97, 1.767, 16.882], [9.372, 4.489, 21.374], [1.601, 7.976, 21.574], [6.845, 4.494, 21.579], [1.597, 4.477, 21.568], [8.613, 0.922, 17.614], [9.331, 2.737, 23.331], [5.376, 7.985, 22.972], [2.713, 2.729, 21.86], [3.315, 6.297, 10.832], [4.048, 2.121, 14.101], [8.324, 1.237, 14.271], [0.472, 5.903, 16.71], [1.025, 2.8, 17.013], [0.112, 3.042, 18.783], [9.336, 5.093, 17.034], [0.3, 2.882, 13.239], [9.693, 1.544, 13.149], [1.476, 4.573, 17.307], [6.575, 7.593, 15.605], [4.94, 2.82, 12.511], [6.371, 9.609, 17.367], [2.775, 9.937, 15.366], [1.049, 5.763, 13.521], [5.613, 7.042, 11.812], [8.448, 7.992, 17.57], [4.766, 6.771, 15.69]]}, "run_times": ["melt and quench of 2 cells with the learned potential PET-MAD, 64 runs (162 atoms): 2,296 to 6,358 s each on 4 vCPUs (AMD EPYC, Intel Xeon).", "r²SCAN relaxation, 126 runs (162 atoms): 115 to 1,462 s each on 16 vCPUs (AMD EPYC, Intel Xeon).", "HSE06 single point, 4 runs (162 atoms): 617 to 666 s each on 16 vCPUs (AMD EPYC)."]}